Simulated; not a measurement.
{"formula": "Mg3HfTi2N6", "space_group": "C2/m", "property": "effective masses", "method": {"name": "r²SCAN without spin–orbit coupling or phonons, as the bare bands' conductivity masses, averaged over each edge's carriers at 300 K", "program": "The DFT code and BoltzTraP2 26.3.1"}, "notes": ["A carrier's mass is the harmonic mean over directions.", "The distance to the next band is the least at one k-point, among the states within 0.1 eV of the edge.", "Coordinates of k are in the reciprocal axes of the conventional cell."], "caution": "Some of these results are doubtful; see the notes after them.", "structure": {"cell": {"a": 5.317, "b": 9.214, "c": 5.332, "beta": 109.37}, "sites": [["Mg", "2a", 0, 0, 0], ["Mg", "4g", 0, 0.3308, 0], ["Hf", "2d", 0, 0.5, 0.5], ["Ti", "4h", 0, 0.1667, 0.5], ["N", "4i", 0.2351, 0, 0.7334], ["N", "8j", 0.2484, 0.3287, 0.7314]], "relaxed_in": "r²SCAN", "starting_structure": "a calculated one from the Alexandria database"}, "values": {"electron_mass_mₑ": 0.47, "electron_masses_by_direction_mₑ": {"along b": 0.39, "at 17° from the normal to the bc plane": 0.45, "at 17° from c": 0.64}, "electron_density_of_states_mass_mₑ": 0.89, "effective_density_of_conduction_states_at_300_K_per_cm3": 2.1e+19, "conduction_bottom_at": "zone-boundary point k = (0, 1, 0)", "distance_to_the_next_conduction_band_eV": 0.87, "hole_mass_mₑ": 0.57, "hole_masses_by_direction_mₑ": {"along b": 0.41, "along a": 0.42, "normal to the ab plane": 2.1}, "hole_density_of_states_mass_mₑ": 1.1, "effective_density_of_valence_states_at_300_K_per_cm3": 2.8e+19, "valence_top_at": "Γ", "distance_to_the_next_valence_band_eV": 0.0}, "ground_state": {"method": "r²SCAN", "program": "dft", "energy_above_hull_meV_per_atom": 21, "magnetic_order": "none"}, "notes_on_the_results": {"notes": ["Two bands meet at the valence top.", "The gap of these bands, 0.86 eV, is well under HSE06's with spin–orbit coupling, 1.49, so their edges may be other states than the real ones, or have other shapes.", "The remaining notes are on the crystal's structure and ground state.", "At its size, the gap in r²SCAN is typically 20 to 40% too narrow, by our tests, and can be under half the real one."], "on_the_method": {"known_error": "These bands' gap is far from HSE06's, which our tests don't cover, and a light band's mass can then be off by a factor of two or more."}}, "run_times": {"this_property": ["r²SCAN single point with band energies, 5 runs (12 atoms, 192 k-points): from 8 s (bands at 299 k-points) to 11 s (bands at 320 k-points) on 16 vCPUs (AMD EPYC), summing to 50 s.", "BoltzTraP2, band interpolation and Boltzmann transport (12 atoms, 5 bands, 673 irreducible k-points): 10 s on 4 vCPUs (AMD EPYC).", "Together these used 14 vCPU-minutes."]}}